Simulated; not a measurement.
{"formula": "SrMoSiO5", "space_group": "C2/c", "property": "lattice thermal conductivity", "of": {"temperature_K": 300}, "method": {"name": "the phonons' Boltzmann equation with three-phonon, four-phonon and isotope scattering but none by spins, and wave-like tunnelling between branches, on forces from r²SCAN+U", "program": "The DFT code, phono3py 4.13 and FourPhonon 1.3, with our own scripts for the force constants", "known_error": "Our test against measurement left out runs that failed such a check."}, "notes": ["The crystal is taken as perfectly ordered, and any mixing of its elements on one kind of site, as in a solid solution, would usually lower the conductivity, and greatly if their masses differ widely.", "The forces are those of the antiferromagnetic state that was calculated, at 0 K. Heat that the spins carry is left out, and so is their scattering of phonons. That scattering would lower the lattice's part, above all where the spins are disordered. In our test at 300 K, MnF₂, MnO and MnTe, and NiO and Fe₂O₃ with a U, came out at 0.7 to 1.4 times their measured conductivities, but Cr₂O₃ at 3.4 times.", "Wavevectors q are in the reciprocal axes of the conventional cell.", "The remaining notes are on the crystal's structure and ground state.", "The gap in r²SCAN+U may be too narrow, but a U on Mo or W can also open a gap in a crystal that is really a metal.", "r²SCAN+U can choose the wrong magnetic order, or give one to a crystal that really has none."], "caution": "Some of these results are doubtful; see the notes after them.", "structure": {"cell": {"a": 6.795, "b": 9.088, "c": 7.295, "beta": 114.25}, "sites": [["Sr", "4e", 0, 0.3338, 0.25], ["Mo", "4a", 0, 0, 0], ["Si", "4e", 0, 0.6852, 0.25], ["O", "4e", 0, 0.0629, 0.25], ["O", "8f", 0.0975, 0.2145, 0.6197], ["O", "8f", 0.1838, 0.4258, 0.9045]], "relaxed_in": "r²SCAN+U (U = 2.7 eV on Mo)", "starting_structure": "a calculated one from the Alexandria database"}, "values": {"conductivity_W_per_m_K": null}, "ground_state": {"method": "r²SCAN+U", "program": "dft", "energy_above_hull_meV_per_atom": 2, "magnetic_order": "antiferromagnetic"}, "notes_on_the_results": {"notes": ["Those differ slightly, which adds to the error of any difference between the runs, and can by itself fail a check.", "The conductivity isn't settled, since the fitted force constants miss the cubic forces by 29.8%, where the limit is 25%. That is a failure of the fit, which in a magnet or a metal can come of the electrons changing their state as the atoms move.", "The solution itself came to 4.83 W/(m K), as a mean over directions. That and the figures below may be far off, and count as no values. The force constants were fitted to the forces in 46 randomly displaced supercells, with Born charges found by perturbation theory with PBEsol+U, on the crystal as relaxed in that, with a U of 4.38 eV on Mo.", "By direction, the solution came to 4.92 W/(m K) along a, 4.41 along b and 4.60 along c, and its principal values are 4.34, 4.41 and 5.74. The lowest lies 26° from c.", "The heat capacity is 2.34 MJ/(m³ K). In displacements as large as classical thermal motion's, the cubic forces are 15% of the harmonic ones. The strongest bonds set that figure, which says little of a loosely held atom. Over all the modes, most of which carry little heat, the phonons' widths are on average 2.1% of their frequencies. Four-phonon collisions make 9% of the scattering of those that carry the heat.", "Half of the heat is carried by phonons below 83 cm⁻¹, and nine tenths below 448, in a spectrum that reaches 971 and whose widest gap runs from 703 to 836. Half is carried by free paths of over 13 nm, in modes that hold 1.5% of the heat capacity. Half is carried by phonons that are faster than 3.3 km/s, and half by those that live longer than 4.0 ps. These medians follow whichever modes still carry the heat, so more scattering can raise them.", "By frequency, in steps of 100 cm⁻¹ from zero, the shares of the heat are 58, 21, 6, 4, 3 and 4%, with 4% above 600. By branch, counted from the lowest at each wavevector, the first 6 carry 11, 20, 15, 13, 8 and 3%, and the other 42 together 29%.", "These are the 8 modes with the largest shares of the heat on this mesh of 490 wavevectors, each with its number of equivalent wavevectors, its frequency, speed and lifetime, and their joint share: branch 4 at q = (0, 1/5, 0), ×2, 60 cm⁻¹, 8.0 km/s, 22 ps, 5.2%; branch 2 at q = (0, 0, 1/7), ×2, 30 cm⁻¹, 5.4 km/s, 42 ps, 4.0%; branch 2 at q = (0, 1/5, 0), ×2, 26 cm⁻¹, 3.4 km/s, 82 ps, 3.4%; branch 1 at q = (0, 1/5, 1/7), ×4, 37 cm⁻¹, 3.7 km/s, 32 ps, 2.6%; branch 2 at q = (1/7, 0, 0), ×2, 24 cm⁻¹, 3.3 km/s, 68 ps, 2.5%; branch 3 at q = (1/7, 0, 0), ×2, 57 cm⁻¹, 7.1 km/s, 13 ps, 2.3%; branch 2 at q = (1/7, 1/5, 0), ×4, 46 cm⁻¹, 4.3 km/s, 16 ps, 1.8%; branch 2 at q = (1/7, 0, −1/7), ×2, 36 cm⁻¹, 5.1 km/s, 19 ps, 1.7%. The modes nearest Γ also stand for the longer waves that the mesh misses, so their shares, and those of the lowest frequencies, depend on the mesh.", "It would be 10% higher without four-phonon scattering, 1% higher with one isotope of each element, and the same by relaxation times, which treat every collision as resisting the flow. Tunnelling between modes gives 10% of it, or 0.47 W/(m K), which is left out of the shares of the heat above. Our own correction for the longest sound waves, which phono3py's mesh samples poorly, gives 13% of the conductivity. In grains of 100 nm, whose walls scatter every phonon, it is 3.66 W/(m K), or 76% as much. That includes 0.47 W/(m K) of tunnelling, which was calculated again with the walls' scattering added to the modes' widths. Of the heat in those grains, tunnelling aside, half is carried below 111 cm⁻¹ and nine tenths below 514, and the lowest three branches carry 36%. With tunnelling, the conductivity within such a grain is 3.63 W/(m K) along a, 3.09 along b and 4.03 along c. Tunnelling isn't calculated again for the mean values without four-phonon scattering and with one isotope of each element, but is held at 0.47 W/(m K).", "By the fitted force constants, the lowest optical mode at Γ is 57 cm⁻¹, moving the atoms mostly along c, with 93% of its kinetic energy on Sr; and the lowest mode of the waves that double the cell, at q = (1/2, 1/2, 1/2), is 48 cm⁻¹, with 72% of its kinetic energy on Sr, 16% on O and 11% on Mo. A mode can be low because its atoms are heavy, so these shares needn't show which atom is held most loosely.", "A separate calculation of its harmonic spectrum, by frozen waves, found no imaginary mode at its own wavevectors."]}, "run_times": {"this_property": ["Drawing of randomly displaced supercells: 4 s on 4 vCPUs (AMD EPYC).", "r²SCAN+U single point, 49 runs (spin-polarised): from 61 s (96 atoms, 6 k-points) to 23 min (160 atoms, 16 k-points) on 16 vCPUs (AMD EPYC), summing to 3.5 h.", "r²SCAN+U single point (160 atoms, 12 k-points, spin-polarised): 83 min on 16 vCPUs (AMD EPYC).", "PBEsol+U single point, 2 runs (32 atoms, 24 k-points, spin-polarised): 15 to 21 s each on 4 vCPUs (AMD EPYC).", "PBEsol+U single point (32 atoms, 96 k-points, spin-polarised): 20 s on 16 vCPUs (AMD EPYC).", "PBEsol+U search for the lowest filling of the orbitals (32 atoms, 8 k-points, spin-polarised, light settings): 93 s on 4 vCPUs (AMD EPYC).", "PBEsol+U relaxation (32 atoms, 24 k-points, spin-polarised, 6 steps): 16 s on 16 vCPUs (AMD EPYC).", "PBEsol+U single point with band energies, 3 runs (32 atoms, 96 k-points, spin-polarised): from 22 s (bands at 17 k-points) to 36 s (bands at 71 k-points) on 16 vCPUs (AMD EPYC), summing to 81 s.", "PBEsol+U DFPT permittivity and Born charges with their ground state (32 atoms, 60 k-points, 6×6×6 k-mesh for the density and further k-points of its own for the field's response, spin-polarised): 6.2 min on 32 vCPUs (AMD EPYC).", "phono3py and FourPhonon, phonon Boltzmann transport with three-phonon scattering and randomly sampled four-phonon processes, after a fit of force constants to given forces (16 atoms, 490 three-phonon q-points): 14 min on 16 vCPUs (AMD EPYC).", "Together these used 86 vCPU-hours."]}}